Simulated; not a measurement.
{"formula": "Ag2InSnS4", "space_group": "Pmn2_1", "property": "orbital make-up of the electronic states", "method": {"name": "r²SCAN+rVV10, with Löwdin's projections of the states", "program": "our DFT code", "known_error": "In our tests on 61 crystals, our DFT code and VASP agreed within 0.05 eV on a centre and 1 point on a share nine times in ten, but another choice of orbitals often changes a share by 10 to 60% of itself, and typically moves a centre by 0.1 eV, or by 0.3 for an early metal's d and 0.7 for a metal's p."}, "notes": ["Our DFT code projects the states on free atoms' orbitals, made orthogonal by Löwdin's method, and our own script averages over energy, so counts and shares are approximate.", "A shell's centre is the mean energy of the middle 80% of its filled states, over all its element's atoms, and its marks are the means around their 10% and 90% points. Its count includes its share of the bonds, so a formally empty shell has one too.", "Energies are from the Fermi level, and states are counted down to −12 eV, or −17 for In 5s, In 5p, Sn 5s, Sn 5p and S 3p. A shell may have gaps between its marks, so its centre is a mean and needn't be a level. Weight in a distant band can pull a mark far out, and the centre too.", "Densities of states are of both spins, and are converged to about 5%, except beside narrow peaks and in dips. Those at the Fermi level are averaged over about 0.1 eV, so beside a steep edge they take in its tail.", "The rest of the states lies in shells that aren't named, such as most elements' outer s, or in no orbital, as between the atoms. Most metals' empty p shells aren't projected on, so their neighbours' counts and shares take in part of that weight.", "These states are calculated without spin–orbit coupling, which would split In 5p and Sn 5p."], "values": {"filled_shells": {"Ag 4d": {"electrons_per_atom": 9.8, "centre_eV": -3.82, "lower_mark_eV": -5.1, "upper_mark_eV": -2.0}, "In 5s": {"electrons_per_atom": 1.0, "centre_eV": -7.42, "lower_mark_eV": -14.2, "upper_mark_eV": -2.8}, "In 5p": {"electrons_per_atom": 1.6, "centre_eV": null, "lower_mark_eV": null, "upper_mark_eV": -1.9}, "Sn 5s": {"electrons_per_atom": 1.5, "centre_eV": -7.4, "lower_mark_eV": -13.2, "upper_mark_eV": -0.7}, "Sn 5p": {"electrons_per_atom": 1.8, "centre_eV": null, "lower_mark_eV": null, "upper_mark_eV": -2.0}, "S 3p": {"electrons_per_atom": 4.7, "centre_eV": -3.86, "lower_mark_eV": -6.3, "upper_mark_eV": -1.5}}, "states_at_the_fermi_level_per_eV_per_atom": 0.19, "mean_states_per_eV_per_atom_in_ranges_from_the_fermi_level": {"−1.5 to 0 eV": 0.3, "−0.3 to 0 eV": 0.25, "0 to 0.3 eV": 0.21, "0 to 1.5 eV": 0.1}, "shares_at_the_fermi_level_percent": {"S 3p": 44, "Sn 5s": 24, "Sn 5p": 9, "In 5p": 7, "In 5s": 4, "Ag 4d": 3, "the rest": 9}, "states_at_the_fermi_level_per_eV_per_atom_of_its_element": {"Ag 4d": 0.023, "In 5s": 0.06, "In 5p": 0.11, "Sn 5s": 0.36, "Sn 5p": 0.13, "S 3p": 0.17}}, "structure": {"cell": {"a": 8.763, "b": 6.887, "c": 6.528}, "sites": [["Ag", "4b", 0.2525, 0.1882, 0], ["In", "2a", 0, 0.662, 0.0014], ["Sn", "2a", 0, 0.3043, 0.5149], ["S", "2a", 0, 0.3224, 0.1294], ["S", "2a", 0, 0.6552, 0.6175], ["S", "4b", 0.236, 0.8284, 0.1103]], "relaxed_in": "r²SCAN+rVV10", "starting_structure": "a calculated one from the Alexandria database"}, "ground_state": {"method": "r²SCAN+rVV10", "program": "our DFT code", "energy_above_hull_meV_per_atom": 124, "magnetic_order": "none"}, "notes_on_the_results": {"notes": ["Part of In 5p lies far down, among the s bands, which pull its lower mark down to −13.8 eV, and can pull its centre too, which comes out at −6.80 eV, so neither is given as a value.", "Part of Sn 5p lies far down, among the s bands, which pull its lower mark down to −13.7 eV, and can pull its centre too, which comes out at −5.93 eV, so neither is given as a value.", "Within 1.5 eV of the Fermi level the density of states, per eV and atom and averaged over about 0.1 eV, is highest (1.20) at −1.45 eV. It stays above half of that from −2.83 to −1.27 eV, which reaches beyond those 1.5 eV. Unaveraged, it is under 0.002, as in a gap or a very light band, from about +0.67 to +1.12 eV."]}, "run_times": {"this_property": ["Our DFT code, r²SCAN+rVV10 single point with density of states (16 atoms, 120 k-points, 800-point k-mesh for the density of states): 89 s on 16 vCPUs (AMD EPYC)."]}}